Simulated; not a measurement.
{"fragment": "Cl", "formula": "Cl", "covered_by": "Cl*, 8 in the cell, or 6.9 a nm²", "face": "NiSi(111)", "about": "Part of a network of reactions for the thermal atomic layer deposition of NiSi on itself. The slab was cut from the crystal at rev-vdW-DF2's lattice (a = 5.156, b = 3.364, c = 5.600 Å), and is 8.2 Å thick, with its lowest 57% of atoms held and Ni and Si outermost. In rev-vdW-DF2 it had the lowest surface energy, by only 1 to 3%, of 39 endings of 9 low-index faces that aren't polar, each in its smallest cell, at chemical potentials midway between those of the film's equilibria with its two neighbouring solids. In rev-vdW-DF2's tests of this slab with Cl, CO and an adatom, a finer k-mesh than the energies' moved an energy of adsorption by up to 0.01 eV (0.8%), a wider cell (where the site was the same) by 0.009 eV (0.7%), and more held layers by 0.03 eV (2.3%), where the percentages are of those energies' mean size.", "method": "Plane-wave PAW DFT in our DFT code. rev-vdW-DF2 made the structures and vibrations, from starts that learned potentials proposed, and r²SCAN+rVV10, optB88-vdW and RPBE are single points on those structures. optB88-vdW is close kin to rev-vdW-DF2, so their agreement shows little. RPBE has no dispersion, so it binds large fragments too weakly, to the slab and to each other. A star marks what is adsorbed. Energies are electronic, with no zero-point energy unless they say so. PET-MAD ran with D3 dispersion. The slab is Ni42Si48, with its lowest 51 atoms held, in a cell of 1.16 nm² by 22.5 Å, with a dipole correction. Its k-mesh is 2×2 shifted for structures and 3×3 shifted for energies, which are extrapolated from a Gaussian smearing of 0.2 eV. Each energy had a search for lower electronic states. rev-vdW-DF2's also tested for a magnet, and the other methods have spin only where it found one. In a bond or a structure the slab's atoms are marked (s) and the layer's (l), and z is from the slab's highest atom under the layer alone. Atoms count as bonded within 1.22 times the sum of their covalent radii plus 0.1 Å, and hollows of different stacking aren't told apart. Wavenumbers are with the slab held still, so by the reduced mass the stretch of a bond to one of its atoms is too low, by up to about half where that atom is much the lighter. The layer is held still too, so the stretch of a heavy atom's bond to one of its light atoms can be several times too low. The layer's copies are spectators, and whatever the equation names is added to them. Every structure has that same count, which stay whole on the slab but are arranged anew, and its energy is taken against the layer alone, as its own search arranged it, which needn't be the lowest way. What is added can squeeze the spectators into the rest of a small cell, which can cost more than on a wide face at this coverage. Only a metal atom that is added, bare or in a complex, may bond to spectators, and not if one of its ligands is their like. Any other bond to one counts as another species, and so as another step. Whether such a layer would form, or last at a process's temperature, isn't tested here.", "the_layer_alone_in_rev-vdW-DF2": {"copies_by_their_bonds": {"Cl to 1 Si": 6, "Cl to 1 Ni and 1 Si": 2}}, "known_errors": ["Against 9 binding energies of H, O and small molecules on Ru, Rh and Ir, derived from measurements, the mean absolute error was 0.33 eV (29% of the mean size) in rev-vdW-DF2, 0.49 (43%) in r²SCAN+rVV10, 0.33 (29%) in optB88-vdW and 0.29 (25%) in RPBE. In rev-vdW-DF2, all of them were too strong. RPBE's error is mostly that of NH₃ and two alkanes, which it binds too weakly or not at all. In rev-vdW-DF2, 7 differences between them of over 0.2 eV (0.61 on average) were 25% off, and 100% had the right sign. So rev-vdW-DF2 missed our pass mark (0.2 eV and 25%, with differences under 50% off and 85% right in sign). Trends between faces are barely tested. No measured case had a halogen, a precursor or a large ligand, or was on Mo or a compound.", "That check is of clean faces. Among spectators only two values were checked, water's binding among O on Ru and CO's barrier to burning among O on Rh (with 0.44 of a layer, against the measured 0.5), and the mean absolute error was 0.18 eV (20% of the mean size) in rev-vdW-DF2, 0.33 (37%) in r²SCAN+rVV10, 0.18 (21%) in optB88-vdW and 0.27 (30%) in RPBE. These are too few for a pass.", "A lower arrangement may exist. A fragment that is no step's reactant has seldom had such a start.", "Of 161 random states and tops on covered faces, a search twice as long from another seed found one lower by over 0.1 eV for 29 (18%), by 1.12 eV at most, and only a higher one for 25. It found one for 1 of the 2 that had none.", "In 14 random cases with no spin in the narrower cells, VASP's r²SCAN+rVV10 gave the saddles' heights over their two ends within 0.008 eV of this program's on average (1.0% of their mean size), and 0.04 eV at worst."], "search": "The learned potential PET-MAD relaxed 62 starts, and then 32 changes to the lowest. Another learned potential relaxed the lowest again. DFT relaxed 4 of the proposed structures.", "reaction": "Cl(g) → Cl*", "its_energy_eV": {"covered": {"rev-vdW-DF2": -3.0, "r²SCAN+rVV10": -3.09, "optB88-vdW": -2.98, "RPBE": -2.4, "range": "0.69 eV, 24% of their mean size (0.11 eV without RPBE)", "signs": "agree"}, "clean": {"rev-vdW-DF2": -3.84, "r²SCAN+rVV10": -3.98, "optB88-vdW": -3.82, "RPBE": -3.45}}, "rise_from_the_clean_face_eV": {"rev-vdW-DF2": 0.84, "r²SCAN+rVV10": 0.89, "optB88-vdW": 0.84, "RPBE": 1.05, "range": "0.21 eV, 23% of their mean size (0.05 eV without RPBE)", "signs": "agree"}, "in_rev-vdW-DF2": {"bonded": "Cl to 1 Si", "bonded_on_the_clean_face": "Cl to 1 Si", "bonds_to_the_slab_Å": {"Cl1–Si(s)": [2.07]}, "bader_charge_e": -0.7, "work_function_eV": {"the_layer_alone": 5.57, "with_it": 5.57}, "to_the_nearest_spectators_Å": ["Cl1–Cl(l) 3.33", "Cl1–Cl(l) 3.44", "Cl1–Cl(l) 3.54"], "structure_Å": "Cl1 0.00 0.00 2.06; Si(s) 0.14 -0.01 -0.01; Cl(l) -0.22 3.32 1.95; Cl(l) -3.41 0.09 1.61; Cl(l) -1.86 -3.00 1.95"}, "run_times": ["a search for a fragment's layers with the learned potential PET-MAD (106 atoms): 2,197 s on 16 vCPUs (AMD EPYC).", "anneals by molecular dynamics, and relaxations with a learned potential, and not DFT (98 atoms): 112 s on one shared H100.", "relaxations with a learned potential, and not DFT, 2 runs (98 to 99 atoms): 1 to 2 s each on one shared H100.", "rev-vdW-DF2 relaxation of a slab in our DFT code, 9 runs (98 to 99 atoms): 70 to 120 s each on 16 vCPUs (AMD EPYC, Intel Xeon).", "rev-vdW-DF2 single point on a slab in our DFT code, with a search for lower electronic states, 5 runs (98 to 99 atoms): 203 to 374 s each on 16 vCPUs (AMD EPYC, Intel Xeon).", "a search for a fragment's poses with the learned potential PET-MAD (91 atoms): 114 s on 16 vCPUs (AMD EPYC).", "a search for a fragment's poses among spectators with the learned potential PET-MAD (99 atoms): 234 s on 16 vCPUs (AMD EPYC).", "r²SCAN+rVV10 single point on a slab in our DFT code, with a search for lower electronic states, 2 runs (98 to 99 atoms): 116 to 160 s each on 16 vCPUs (AMD EPYC).", "optB88-vdW single point on a slab in our DFT code, with a search for lower electronic states, 2 runs (98 to 99 atoms): 61 to 67 s each on 16 vCPUs (AMD EPYC).", "RPBE single point on a slab in our DFT code, with a search for lower electronic states, 2 runs (98 to 99 atoms): 39 to 49 s each on 16 vCPUs (AMD EPYC).", "rev-vdW-DF2 force constants of an adsorbate by finite differences in our DFT code (99 atoms): 127 s on 16 vCPUs (AMD EPYC)."]}